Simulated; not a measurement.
{"formula": "AgNb(PO4)2", "space_group": "C2/m", "property": "band gap under pressure", "method": {"name": "r²SCAN, from cells of slightly less and more volume with the shape and atoms relaxed, at 0 K", "program": "dft", "known_error": "In our tests of r²SCAN on nine mostly stiff crystals without moments, the gap's dE/d ln V was on average 1.0 eV from the measured one and its dE/dP 7 meV per GPa, though a soft crystal's error per GPa can be many times that."}, "notes": ["The remaining notes are on the crystal's structure and ground state.", "r²SCAN puts Cu's and Ag's filled d levels too high, so such a compound's gap is typically 0.8 to 1.5 eV too narrow, and can close."], "caution": "Some of these results are doubtful; see the notes after them.", "values": {"gap_slope_with_pressure_meV_per_GPa": -207, "gap_slope_with_log_volume_eV": 2.44, "least_direct_gap_slope_with_log_volume_eV": 2.23, "hydrostatic_bulk_modulus_GPa": 11.8}, "structure": {"cell": {"a": 8.635, "b": 5.275, "c": 8.038, "beta": 98.95}, "sites": [["Ag", "2a", 0, 0, 0], ["Nb", "2c", 0, 0, 0.5], ["P", "4i", 0.3177, 0, 0.2892], ["O", "4i", 0.1997, 0, 0.4176], ["O", "4i", 0.2401, 0, 0.1112], ["O", "8j", 0.076, 0.2647, 0.6672]], "relaxed_in": "r²SCAN", "starting_structure": "a calculated one from the Alexandria database"}, "ground_state": {"method": "r²SCAN", "program": "dft", "energy_above_hull_meV_per_atom": 16, "band_gap_eV": 1.89, "magnetic_order": "none"}, "notes_on_the_results": {"notes": ["With 2% less and more volume (steps of 0.02 in ln V), and the shape and atoms relaxed, the pressure changes by +0.26 and −0.21 GPa, which is a bulk modulus of 11.8 GPa. Each 1% of volume changes a by 0.25%, b by 0.02% and c by 0.83%, and the angles too.", "The r²SCAN gap changes by −52 meV when squeezed and by +46 meV when stretched, so dE/d ln V is 2.44 eV and dE/dP is −207.4 meV per GPa.", "The least direct gap changes by −47 meV when squeezed and by +42 meV when stretched, so its dE/d ln V is 2.23 eV and its dE/dP is −189.7 meV per GPa.", "In this method a strain lowers the structure's energy, so it is mechanically unstable, and these results are for it with its symmetry kept."]}, "run_times": {"this_property": ["r²SCAN relaxation in a fixed cell, 7 runs (12 atoms, 240 k-points): from 13 s (2 steps) to 26 s (6 steps) on 16 vCPUs (AMD EPYC), summing to 2.1 min.", "r²SCAN single point with band energies, 3 runs (12 atoms, 63 k-points, bands at 55 k-points): 14 s each on 4 vCPUs (AMD EPYC), summing to 42 s.", "Together these used 36 vCPU-minutes."]}}